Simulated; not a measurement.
{"formula": "K3USe4", "space_group": "P2/c", "property": "altermagnetism and spin splitting", "method": {"name": "r²SCAN+rVV10", "program": "dft", "known_error": "Its classing of a given order agreed with a second analysis for all 137 antiferromagnets in our tests, so it is as sure as the calculated order and structure."}, "notes": ["The values leave out spin–orbit coupling.", "The remaining notes are on the crystal's structure and ground state.", "A partly filled 5f shell has several states in r²SCAN, and a calculation can end in one that is up to 0.1 eV per atom above the lowest, with another gap and another ranking of the magnetic orders.", "The moments on uranium are the spins alone, without the orbital moment, which opposes the spin and is usually as large or larger. The real moments on uranium, and their order, may be quite different, or they may vanish.", "r²SCAN puts the filled 5f levels of uranium too high and the empty ones too low, so the real gap may be much wider than r²SCAN's.", "With spin–orbit coupling a gap in r²SCAN+rVV10 is usually too narrow, so it needn't be nearer the real one than the gap without.", "r²SCAN+rVV10 can choose the wrong magnetic order, or give one to a crystal that really has none."], "caution": "The crystal's structure or ground state is in some doubt; see the notes after the results.", "values": {"is_altermagnet": false, "largest_spin_moment_within_a_sphere_μB": 1.34}, "structure": {"cell": {"a": 7.972, "b": 9.02, "c": 7.441, "beta": 109.64}, "sites": [["K", "2e", 0, 0.113, 0.25], ["K", "2e", 0, 0.6173, 0.25], ["K", "2f", 0.5, 0.8851, 0.25], ["U", "2f", 0.5, 0.3765, 0.25], ["Se", "4g", 0.2774, 0.1695, 0.0385], ["Se", "4g", 0.3028, 0.3984, 0.5001]], "relaxed_in": "r²SCAN+rVV10", "starting_structure": "a calculated one from the Alexandria database"}, "ground_state": {"method": "r²SCAN+rVV10", "program": "dft", "energy_above_hull_meV_per_atom": 0, "magnetic_order": "antiferromagnetic"}, "notes_on_the_results": {"notes": ["In the calculated order, spins are opposed in all of the U–U pairs at 4.34 Å. The real crystal's pattern can be another.", "It isn't an altermagnet, since a translation takes one spin's atoms to the other's, which makes the two spins' bands the same at every k-point. None of the orders that were searched is one.", "The remaining notes are on the crystal's structure and ground state.", "The ground state's band edges weren't searched for again with spin–orbit coupling, so its gap with that may be too wide."]}}